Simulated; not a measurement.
{"formula": "Er3Cu4Si4", "space_group": "Immm", "property": "electron–phonon coupling and superconductivity", "method": {"name": "Harmonic phonons and their coupling to the electrons by linear response in r²SCAN, without spin–orbit coupling, and then the isotropic Eliashberg equations, with an assumed μ* of 0.13, the conventional value (arXiv:cond-mat/9604124), which we take at the phonons' root mean square energy", "program": "our DFT code", "known_error": "In our tests on 39 superconductors it gave 0.3 to 5.5 times the measured transition temperature, and typically 1.3 times, on 20 its λ was typically 1.5 times the value inferred from experiment, and a few metals that hardly superconduct, or don't, got transitions of up to 12 K, but no crystal in those tests has 4f moments."}, "notes": ["The mesh of phonons stands for a supercell 12 Å wide. The electrons' smearing of 0.4 eV, with which the phonons were calculated, can hide a weak charge-density wave. For the sums over the Fermi surface, the phonons and their coupling were interpolated onto a much denser mesh.", "The 4f moments of Er, which would break the pairs and could remove any transition, are left out.", "A transition temperature of zero means that none was found down to 0.1 K.", "The remaining notes are on the crystal's structure and ground state.", "Er is calculated as trivalent, with its 4f electrons held in the core, so their moment and levels are left out. Its PAW file is pslibrary's, regenerated with an added f projector that was set by agreement with VASP."], "caution": "Some of these results are doubtful; see the notes after them.", "values": {"electron_phonon_coupling_lambda": 0.18, "lambda_by_the_element_that_moves": {"Er": 0.05, "Cu": 0.06, "Si": 0.06}, "three_lowest_branches_share_of_lambda_percent": 15, "most_strongly_coupled_share_of_the_zone_that_gives_half_of_lambda_percent": 27, "superconducting_temperature_without_4f_moments_K": 0.0, "superconducting_temperature_at_other_mu_star_without_4f_moments_K": {"0.10": 0, "0.16": 0}, "superconducting_temperature_anisotropic_without_4f_moments_K": 0.0, "sommerfeld_coefficient_with_phonon_enhancement_mJ_per_K2_per_mol_of_formula_units": 6.3, "states_of_both_spins_at_fermi_level_per_eV_per_atom": 0.21, "plasma_energy_eV": 3.2, "root_mean_square_fermi_speed_1e6_m_per_s": 0.56, "coupling_weighted_logarithmic_mean_phonon_energy_meV": 18, "coupling_weighted_root_mean_square_phonon_energy_meV": 25, "lambda_times_mean_square_phonon_energy_meV2": 110, "phonon_energy_below_which_half_of_lambda_lies_meV": 17, "highest_phonon_energy_meV": 50}, "structure": {"cell": {"a": 4.085, "b": 6.479, "c": 13.521}, "sites": [["Er", "2a", 0, 0, 0], ["Er", "4j", 0.5, 0, 0.3703], ["Cu", "8l", 0, 0.3091, 0.3307], ["Si", "4h", 0, 0.1853, 0.5], ["Si", "4i", 0, 0, 0.2161]], "relaxed_in": "r²SCAN", "starting_structure": "a calculated one from the Materials Project"}, "ground_state": {"method": "r²SCAN", "program": "our DFT code", "energy_above_hull_meV_per_atom": 0, "magnetic_order_without_4f_moments": "none"}, "notes_on_the_results": {"notes": ["With an eighth of the points on the mesh for the Fermi surface, λ comes out within 1%. The full mesh's density of states is within 3% of the converged one. The phonons' own mesh wasn't refined. The phonons were calculated directly at none of the wavevectors that would double the primitive cell, so an instability there could be missed."]}, "run_times": {"this_property": ["Our DFT code, r²SCAN single point, 2 runs (11 atoms): 9 s (48 k-points) and 25 s (480 k-points) on 4 vCPUs (AMD EPYC).", "Our DFT code, r²SCAN relaxation (11 atoms, 240 k-points, 4 steps): 10 s on 16 vCPUs (AMD EPYC).", "Our DFT code, r²SCAN DFPT electron–phonon coupling with its ground state, Boltzmann resistivity and Eliashberg equations (11 atoms, 243 k-points, 9-point q-mesh, 4,608-point fine k- and q-mesh): 60 min on 60 vCPUs (Intel Xeon).", "Together these used 60 vCPU-hours."]}}